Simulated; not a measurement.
{"material": "amorphous Al₀.₆La₀.₄O₁.₅ on monolayer MoS₂", "family": "amorphous insulators on monolayer channels", "design": {"channel": "MoS2", "host": "Al", "guest": "La", "share": 0.4, "nitrogen": 0}, "what": "one periodic stack of amorphous Al₀.₆La₀.₄O₁.₅ and monolayer MoS₂, with two interfaces", "formula": "Al29La19Mo12H8O76S24", "method": "A stack is periodic, with one perfect trigonal prismatic sheet of 12 formula units between the two faces of a film of the insulator. The film was melted and quenched alone by the learned potential PET-MAD, with every mass set to 25 u, and four hydrogens on each face, which extra anions balance (two H₂O in an oxide). Restraints kept it within 21 Å, the anions apart, and each hydrogen on an anion near its face. That potential, with D3's dispersion, laid the sheet on the film and set the stack's height. Then r²SCAN+rVV10 relaxed its atoms for up to about eight steps at Γ, and r²SCAN at one other k-point lined up the sheet and the film's middle by the potentials at their atoms. The insulator's edges are medians over 6 cells of the glass alone, which PET-MAD quenched and r²SCAN relaxed. They are from PBE0 with 1/ε∞ of exact exchange, in one snapshot of PET-MAD's zero-point and 300 K vibrations. The sheet is cut from the 2H crystal, as r²SCAN+rVV10 relaxes that. Its edges are the free sheet's in HSE06, each moved as spin–orbit coupling moves r²SCAN's. The code is our DFT code, but for the crystal, the spin–orbit shifts and the glass's ε∞, which are VASP's.", "check_against_measurements": {"summary": "This method failed its check, against 20 barriers for holes by photoemission on MoS₂ and WS₂ of one or more layers. A change of insulator was 1.31 eV off (root mean square), where 0.5 was allowed and predicting no change gives 1.28. The values were 1.0 eV off, and the worst, one each of TiO₂ and ZnO, 2.5 eV. Three changes of channel on silica were 0.95 eV off, against 0.57. Six conduction edges by internal photoemission were from 0.4 eV too low to 1.4 eV too high. These figures are from before hydrogen was tethered to the anions in the melt. The channel's gap, which the barrier for electrons subtracts, is unchecked, as are the density, the permittivity and the bonds.", "properties": {}}, "caveats": ["The barriers rest on the dipoles of the film's faces, which the potential and the assumed amount of hydrogen set, and the standard errors leave that out. The potential feels no long-range field, and nothing keeps a film unpolarised. So a stack's barriers are for the film's middle, between faces whose own can differ by 2 eV. An insulator that is grown on a sheet may meet it quite differently, and its screening of the sheet's gap isn't included.", "A stack has a gap if r²SCAN gives it over 0.3 eV at its one k-point. The others are averaged in, and the mean is unsound if they are the majority.", "By our own rule, a cell is partly crystallised if its cations' strongest Bragg peak is over half a perfect crystal's. Glassy ones have 0.15 to 0.4 of it, and some lie between.", "The hybrid's gaps of these glasses can miss those of real films by about 2 eV either way. Silica's is 9.9 eV against a measured 8.9 (Afanas'ev and Stesmans, 2000).", "The quick quench leaves defects in some films, such as molecules of water, or silicon with under four anions."], "against_photoemission": "This very pair wasn't compared. In the check's Al₂O₃ on monolayer MoS₂, the insulator's conduction edge over the channel's valence edge is 0.31 eV above one group's measured value, and the barrier for holes is 0.61 eV below one group's measured value. In the check's Al₂O₃ on multilayer MoS₂, the barrier for holes is within 0.1 eV of the median of 2 series of measurements (whose values span 0.0 eV). In the check's Al₀.₇₁Hf₀.₂₉O₁.₆₅ on multilayer MoS₂, the barrier for holes is 0.25 eV below one group's measured value. This design may miss by another amount.", "this_stack": {"electron_barrier_ev": 3.531, "hole_barrier_ev": 0.706, "r2scan_gap_at_one_k_point_ev": 1.573}, "mean_of_all_stacks": {"electron_barrier_ev": 3.231, "hole_barrier_ev": 1.006, "percent_with_a_gap": 100.0}, "partly_crystallised": false, "strongest_bragg_peak_of_the_cations": 0.189, "closest_pair_across_without_hydrogen": {"atoms": "S–O", "angstrom": 3.0}, "hydrogens_on_no_anion": 0, "oxygens_with_two_or_more_hydrogens": 0, "quench_ps": 15.0, "structure_from_learned_potential": {"lattice_angstrom": [[11.0, 0.0, 0.0], [-5.5, 9.526, 0.0], [0.0, 0.0, 25.582]], "sites_fractional": [["Mo", 0.1673, 0.6354, 0.0608], ["S", 0.8359, 0.3007, 0.0027], ["S", 0.8341, 0.3015, 0.1225], ["Mo", 0.3347, 0.9685, 0.0599], ["S", 0.0003, 0.6334, 0.9997], ["S", 0.0018, 0.637, 0.1216], ["Mo", 0.1668, 0.1358, 0.0607], ["S", 0.8335, 0.8018, 0.9992], ["S", 0.8345, 0.8002, 0.1197], ["Mo", 0.334, 0.4698, 0.0608], ["S", 0.001, 0.1368, 0.0004], ["S", 0.0005, 0.1345, 0.1224], ["Mo", 0.4999, 0.8016, 0.0602], ["S", 0.1665, 0.4683, 0.0005], ["S", 0.169, 0.4709, 0.1221], ["Mo", 0.5013, 0.3028, 0.061], ["S", 0.1674, 0.9696, 0.9988], ["S", 0.1662, 0.967, 0.1196], ["Mo", 0.6666, 0.6345, 0.0599], ["S", 0.333, 0.3027, 0.0006], ["S", 0.3344, 0.3033, 0.1215], ["Mo", 0.8341, 0.9689, 0.0605], ["S", 0.5002, 0.6351, 0.9991], ["S", 0.5013, 0.6364, 0.1208], ["Mo", 0.6667, 0.1348, 0.0612], ["S", 0.3334, 0.8011, 0.9994], ["S", 0.3343, 0.8027, 0.1212], ["Mo", 0.8344, 0.4692, 0.0616], ["S", 0.5026, 0.1366, 1.0], ["S", 0.5004, 0.1354, 0.1216], ["Mo", 0.0005, 0.8004, 0.0593], ["S", 0.6686, 0.4683, 0.0003], ["S", 0.667, 0.47, 0.1219], ["Mo", 0.0027, 0.3022, 0.0621], ["S", 0.6675, 0.9696, 1.0], ["S", 0.6657, 0.9685, 0.121], ["Al", 0.843, 0.8769, 0.2794], ["O", 0.0904, 0.6703, 0.6899], ["O", 0.1875, 0.3787, 0.496], ["La", 0.3829, 0.7864, 0.3079], ["O", 0.7246, 0.3102, 0.2511], ["O", 0.1441, 0.5694, 0.3138], ["O", 0.5292, 0.1178, 0.536], ["O", 0.8187, 0.7846, 0.3397], ["Al", 0.6489, 0.005, 0.6888], ["Al", 0.7151, 0.8615, 0.4906], ["O", 0.5626, 0.1914, 0.3394], ["Al", 0.0475, 0.2198, 0.7929], ["O", 0.3445, 0.3433, 0.3951], ["O", 0.4131, 0.1651, 0.7557], ["O", 0.4593, 0.9104, 0.3872], ["Al", 0.4664, 0.2939, 0.367], ["O", 0.6996, 0.886, 0.7091], ["La", 0.733, 0.9347, 0.8056], ["O", 0.9435, 0.8925, 0.5914], ["La", 0.3171, 0.9269, 0.6916], ["O", 0.9183, 0.6139, 0.5923], ["Al", 0.5321, 0.1211, 0.6037], ["Al", 0.9875, 0.728, 0.7227], ["Al", 0.5895, 0.2015, 0.7618], ["O", 0.8911, 0.9357, 0.4688], ["O", 0.1898, 0.1061, 0.5432], ["O", 0.7297, 0.0099, 0.5229], ["La", 0.5768, 0.6431, 0.6975], ["O", 0.4711, 0.6414, 0.3222], ["La", 0.9892, 0.1748, 0.5388], ["Al", 0.0844, 0.6648, 0.6195], ["La", 0.1756, 0.4821, 0.6804], ["Al", 0.9933, 0.4124, 0.3349], ["O", 0.9105, 0.2001, 0.8343], ["La", 0.9693, 0.0335, 0.6794], ["O", 0.2132, 0.2181, 0.7013], ["O", 0.7601, 0.9791, 0.3145], ["O", 0.8606, 0.7394, 0.6853], ["La", 0.3175, 0.2734, 0.6194], ["O", 0.9519, 0.2588, 0.3015], ["O", 0.3382, 0.1944, 0.3129], ["Al", 0.1077, 0.9264, 0.5624], ["O", 0.9273, 0.6511, 0.7844], ["La", 0.7418, 0.1176, 0.2468], ["O", 0.1094, 0.9101, 0.7319], ["O", 0.0682, 0.5555, 0.4732], ["O", 0.193, 0.5802, 0.8296], ["O", 0.2128, 0.2318, 0.8102], ["O", 0.1721, 0.7892, 0.4096], ["O", 0.5294, 0.9787, 0.6393], ["O", 0.6847, 0.285, 0.62], ["Al", 0.3993, 0.0757, 0.2865], ["Al", 0.1915, 0.1327, 0.2693], ["Al", 0.8082, 0.2985, 0.6687], ["Al", 0.8505, 0.7187, 0.6173], ["O", 0.3771, 0.5163, 0.6369], ["La", 0.2797, 0.4366, 0.3302], ["O", 0.6371, 0.6923, 0.5171], ["O", 0.5747, 0.0363, 0.746], ["O", 0.1978, 0.2889, 0.2486], ["O", 0.6043, 0.8122, 0.4355], ["Al", 0.8214, 0.4173, 0.578], ["O", 0.8717, 0.6763, 0.4238], ["O", 0.5928, 0.4404, 0.3258], ["O", 0.6831, 0.1649, 0.4395], ["O", 0.8361, 0.2988, 0.529], ["O", 0.9016, 0.8491, 0.8473], ["Al", 0.5394, 0.0914, 0.3985], ["Al", 0.9806, 0.8477, 0.4496], ["Al", 0.8067, 0.682, 0.8191], ["O", 0.0223, 0.0238, 0.2914], ["O", 0.8221, 0.417, 0.8982], ["O", 0.3875, 0.1078, 0.4134], ["Al", 0.3275, 0.2651, 0.7541], ["Al", 0.4304, 0.7771, 0.4337], ["La", 0.474, 0.5324, 0.8378], ["O", 0.0793, 0.2246, 0.6156], ["O", 0.5819, 0.381, 0.4256], ["O", 0.2885, 0.0748, 0.2302], ["O", 0.0564, 0.3526, 0.7525], ["La", 0.809, 0.4373, 0.451], ["Al", 0.6269, 0.5463, 0.5488], ["La", 0.36, 0.2608, 0.4786], ["O", 0.6757, 0.699, 0.7856], ["La", 0.9892, 0.7177, 0.3361], ["O", 0.4907, 0.9944, 0.2616], ["O", 0.2582, 0.9256, 0.3207], ["O", 0.8155, 0.1433, 0.672], ["O", 0.0859, 0.9701, 0.3994], ["O", 0.7549, 0.8934, 0.224], ["O", 0.2072, 0.619, 0.599], ["Al", 0.695, 0.3642, 0.3092], ["O", 0.3434, 0.7789, 0.4917], ["O", 0.4466, 0.4232, 0.5441], ["O", 0.6687, 0.6135, 0.6127], ["O", 0.688, 0.5359, 0.8548], ["O", 0.6502, 0.2601, 0.8246], ["O", 0.3934, 0.121, 0.6368], ["La", 0.9119, 0.4041, 0.8058], ["Al", 0.1564, 0.4718, 0.4457], ["O", 0.7491, 0.3251, 0.7291], ["O", 0.904, 0.756, 0.2529], ["La", 0.6277, 0.6293, 0.3868], ["O", 0.4462, 0.4459, 0.7562], ["La", 0.3619, 0.5999, 0.5511], ["Al", 0.3398, 0.724, 0.7953], ["O", 0.4879, 0.7528, 0.8315], ["O", 0.9487, 0.4253, 0.632], ["Al", 0.1702, 0.7394, 0.4749], ["O", 0.0856, 0.8322, 0.5017], ["O", 0.3037, 0.8682, 0.8011], ["O", 0.9651, 0.0442, 0.7692], ["O", 0.1686, 0.8522, 0.6092], ["O", 0.352, 0.6836, 0.7303], ["O", 0.8562, 0.4518, 0.3469], ["O", 0.4769, 0.3151, 0.892], ["O", 0.0481, 0.3612, 0.3944], ["La", 0.9286, 0.0799, 0.369], ["Al", 0.2391, 0.9613, 0.387], ["La", 0.1174, 0.9723, 0.8152], ["O", 0.7214, 0.4632, 0.531], ["Al", 0.6811, 0.1363, 0.5084], ["O", 0.3187, 0.5978, 0.4156], ["Al", 0.6518, 0.3688, 0.8741], ["H", 0.2615, 0.0171, 0.1993], ["H", 0.7549, 0.846, 0.1925], ["H", 0.1045, 0.2778, 0.2478], ["H", 0.9167, 0.7446, 0.2165], ["H", 0.3942, 0.9532, 0.8024], ["H", 0.4327, 0.2754, 0.9248], ["H", 0.1942, 0.6077, 0.8655], ["H", 0.8371, 0.3563, 0.9212]]}, "structure_after_r2scan": {"lattice_angstrom": [[11.0, 0.0, 0.0], [-5.5, 9.526, 0.0], [0.0, 0.0, 25.582]], "sites_fractional": [["Mo", 0.1522, 0.5893, 0.0589], ["S", 0.8203, 0.256, 0.9992], ["S", 0.8192, 0.2542, 0.1206], ["Mo", 0.32, 0.9228, 0.0583], ["S", 0.9848, 0.588, 0.9981], ["S", 0.9867, 0.5902, 0.1206], ["Mo", 0.1526, 0.0892, 0.0589], ["S", 0.8189, 0.7554, 0.9973], ["S", 0.8188, 0.7552, 0.119], ["Mo", 0.3191, 0.4225, 0.0586], ["S", 0.9864, 0.0897, 0.9976], ["S", 0.9864, 0.0887, 0.1199], ["Mo", 0.4854, 0.7554, 0.0578], ["S", 0.1518, 0.4222, 0.9977], ["S", 0.1534, 0.4231, 0.1201], ["Mo", 0.4862, 0.2562, 0.0592], ["S", 0.1524, 0.9224, 0.9974], ["S", 0.1526, 0.9214, 0.119], ["Mo", 0.6521, 0.5888, 0.0587], ["S", 0.3187, 0.2551, 0.9982], ["S", 0.3193, 0.2566, 0.12], ["Mo", 0.8193, 0.9229, 0.0584], ["S", 0.4858, 0.5882, 0.9969], ["S", 0.4854, 0.5895, 0.1194], ["Mo", 0.652, 0.0889, 0.0587], ["S", 0.3181, 0.7552, 0.9972], ["S", 0.3201, 0.7563, 0.1195], ["Mo", 0.8198, 0.4229, 0.0601], ["S", 0.4866, 0.0906, 0.9974], ["S", 0.4857, 0.089, 0.12], ["Mo", 0.9857, 0.755, 0.0585], ["S", 0.6545, 0.4226, 0.9991], ["S", 0.652, 0.423, 0.1208], ["Mo", 0.9867, 0.2554, 0.0593], ["S", 0.6529, 0.9232, 0.997], ["S", 0.6505, 0.9216, 0.1188], ["Al", 0.8596, 0.8919, 0.2799], ["O", 0.0907, 0.6828, 0.6933], ["O", 0.193, 0.3886, 0.4931], ["La", 0.3744, 0.7876, 0.3129], ["O", 0.727, 0.3164, 0.2498], ["O", 0.142, 0.5779, 0.3131], ["O", 0.5348, 0.1292, 0.5377], ["O", 0.8159, 0.7769, 0.3343], ["Al", 0.6567, 0.0258, 0.692], ["Al", 0.7178, 0.8736, 0.4913], ["O", 0.5677, 0.1993, 0.3388], ["Al", 0.0505, 0.2378, 0.7965], ["O", 0.3442, 0.3527, 0.3903], ["O", 0.4169, 0.1836, 0.757], ["O", 0.4647, 0.9246, 0.3899], ["Al", 0.4691, 0.3038, 0.3653], ["O", 0.7052, 0.9042, 0.7114], ["La", 0.7376, 0.9563, 0.807], ["O", 0.9498, 0.907, 0.5924], ["La", 0.3177, 0.9349, 0.6906], ["O", 0.9205, 0.6279, 0.592], ["Al", 0.5379, 0.1361, 0.6053], ["Al", 0.9904, 0.7458, 0.7241], ["Al", 0.594, 0.2223, 0.7626], ["O", 0.8936, 0.9473, 0.4692], ["O", 0.195, 0.1171, 0.5432], ["O", 0.7361, 0.025, 0.5223], ["La", 0.5869, 0.6597, 0.6989], ["O", 0.4657, 0.6422, 0.3169], ["La", 0.9949, 0.1859, 0.5385], ["Al", 0.0803, 0.6655, 0.6226], ["La", 0.1877, 0.4965, 0.6835], ["Al", 0.9949, 0.419, 0.3343], ["O", 0.9113, 0.2184, 0.837], ["La", 0.9742, 0.0509, 0.6807], ["O", 0.2171, 0.2413, 0.7032], ["O", 0.7702, 0.9836, 0.316], ["O", 0.861, 0.7519, 0.6865], ["La", 0.3213, 0.2865, 0.6199], ["O", 0.9589, 0.2686, 0.2994], ["O", 0.3484, 0.2079, 0.3078], ["Al", 0.1131, 0.9367, 0.5635], ["O", 0.9366, 0.6778, 0.7877], ["La", 0.7414, 0.1202, 0.2517], ["O", 0.1112, 0.9291, 0.7297], ["O", 0.072, 0.5647, 0.4706], ["O", 0.1936, 0.6039, 0.8313], ["O", 0.2171, 0.249, 0.8127], ["O", 0.1771, 0.8018, 0.4098], ["O", 0.5383, 0.9973, 0.6418], ["O", 0.6903, 0.3013, 0.6211], ["Al", 0.4017, 0.0811, 0.2861], ["Al", 0.1935, 0.1331, 0.2682], ["Al", 0.8153, 0.3198, 0.67], ["Al", 0.8552, 0.7333, 0.6181], ["O", 0.388, 0.5312, 0.6393], ["La", 0.2765, 0.4353, 0.3235], ["O", 0.6372, 0.708, 0.5206], ["O", 0.5846, 0.0577, 0.7496], ["O", 0.1874, 0.2796, 0.2426], ["O", 0.6084, 0.8204, 0.4357], ["Al", 0.8236, 0.4324, 0.5779], ["O", 0.8753, 0.689, 0.4236], ["O", 0.5968, 0.4481, 0.3236], ["O", 0.687, 0.1814, 0.4405], ["O", 0.8409, 0.3144, 0.53], ["O", 0.9118, 0.8745, 0.8519], ["Al", 0.5432, 0.1053, 0.3995], ["Al", 0.9829, 0.8581, 0.4512], ["Al", 0.8178, 0.7071, 0.8244], ["O", 0.0331, 0.0341, 0.2978], ["O", 0.8192, 0.4111, 0.903], ["O", 0.3909, 0.1237, 0.4116], ["Al", 0.3315, 0.2841, 0.756], ["Al", 0.4357, 0.789, 0.435], ["La", 0.4854, 0.5571, 0.839], ["O", 0.0844, 0.2397, 0.6157], ["O", 0.5816, 0.3954, 0.4243], ["O", 0.2807, 0.0652, 0.2284], ["O", 0.0614, 0.3727, 0.7566], ["La", 0.8103, 0.4505, 0.4514], ["Al", 0.6295, 0.5603, 0.55], ["La", 0.3588, 0.2775, 0.477], ["O", 0.6848, 0.7182, 0.7898], ["La", 0.9944, 0.7238, 0.3373], ["O", 0.4901, 0.996, 0.2626], ["O", 0.2593, 0.9379, 0.3218], ["O", 0.8232, 0.1652, 0.6755], ["O", 0.0895, 0.9838, 0.4022], ["O", 0.7883, 0.9218, 0.2217], ["O", 0.2148, 0.6333, 0.6033], ["Al", 0.6976, 0.3709, 0.3083], ["O", 0.3452, 0.7863, 0.4925], ["O", 0.4493, 0.4361, 0.5443], ["O", 0.6733, 0.6253, 0.614], ["O", 0.7064, 0.5649, 0.8636], ["O", 0.6548, 0.2868, 0.825], ["O", 0.3966, 0.1335, 0.6376], ["La", 0.9184, 0.4277, 0.8053], ["Al", 0.1632, 0.4839, 0.443], ["O", 0.7534, 0.3475, 0.7298], ["O", 0.9475, 0.7958, 0.2493], ["La", 0.625, 0.6361, 0.3832], ["O", 0.4522, 0.4647, 0.7582], ["La", 0.3659, 0.6128, 0.5534], ["Al", 0.3442, 0.7438, 0.7971], ["O", 0.491, 0.7734, 0.8349], ["O", 0.956, 0.4483, 0.6336], ["Al", 0.1727, 0.7485, 0.475], ["O", 0.0886, 0.8414, 0.5024], ["O", 0.3081, 0.8882, 0.7997], ["O", 0.9692, 0.0647, 0.7709], ["O", 0.1689, 0.858, 0.6107], ["O", 0.3597, 0.6998, 0.7329], ["O", 0.8578, 0.4572, 0.3465], ["O", 0.4876, 0.3483, 0.8956], ["O", 0.0542, 0.3684, 0.3926], ["La", 0.9365, 0.0912, 0.3729], ["Al", 0.241, 0.9738, 0.388], ["La", 0.1236, 0.9895, 0.8139], ["O", 0.7221, 0.476, 0.5311], ["Al", 0.687, 0.1517, 0.5095], ["O", 0.3234, 0.614, 0.4126], ["Al", 0.6598, 0.3914, 0.876], ["H", 0.2288, 0.9762, 0.2107], ["H", 0.8058, 0.8866, 0.1899], ["H", 0.0937, 0.2669, 0.2482], ["H", 0.9001, 0.7244, 0.2234], ["H", 0.3984, 0.9742, 0.7989], ["H", 0.4125, 0.2549, 0.9025], ["H", 0.197, 0.6328, 0.8671], ["H", 0.8216, 0.3246, 0.9057]]}, "definitions": "The barrier for holes is the channel's valence edge less the insulator's, and that for electrons is the insulator's conduction edge less the channel's. By our own rule, the glass's valence edge passes over one filled level for every 20 anions, which in oxides usually puts it 0.2 to 0.7 eV under the highest, and with nitrogen can put it further. Its conduction edge passes over up to as many empty levels that are spread over fewer than ten atoms.", "run_times": ["r²SCAN and HSE06 on the channel in our DFT code, 2 runs (3 to 12 atoms): 8 to 30 s each on 16 vCPUs (AMD EPYC, Intel Xeon).", "melt, quench and vibrations of the glass with PET-MAD, 6 runs (105 atoms): 1,071 to 1,302 s each on 4 vCPUs (Intel Xeon).", "r²SCAN relaxation of the glass in our DFT code, 6 runs (105 atoms): 210 to 512 s each on 16 vCPUs (AMD EPYC, Intel Xeon).", "levels of the glass in our DFT code, once with HSE06 and twice with dielectric-dependent PBE0, 6 runs (105 atoms): 208 to 375 s each on 16 vCPUs (AMD EPYC).", "melt and quench of the film with PET-MAD, 16 runs (132 atoms): 715 to 2,757 s each on 4 vCPUs (AMD EPYC, Intel Xeon).", "relaxation of the sheet on the film with PET-MAD and D3, 16 runs (168 atoms): 293 to 1,116 s each on 4 vCPUs (AMD EPYC, Intel Xeon).", "r²SCAN+rVV10 relaxation of the stack in our DFT code, 16 runs (168 atoms): 71 to 252 s each on 16 vCPUs (AMD EPYC, Intel Xeon)."]}